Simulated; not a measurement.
{"property": "XPS core-level shifts at a defect", "host": "orthorhombic Si₂N₂O", "formula": "Si2N2O", "space_group": "Cmc2_1", "defect": "C on a site of N next to an interstitial H", "symbol": "C_N–H_i(0)", "charge": 0, "series": ["Core-level shifts of C in orthorhombic Si₂N₂O", "Core-level shifts of the host's atoms around a guest on a site of N next to an interstitial H in orthorhombic Si₂N₂O"], "method": "Every value is calculated by DFT, and not measured, in the plane-wave PAW program VASP 6.6.1. The cell has 160 sites, on a lattice from r²SCAN in our DFT code, with one mean-value k-point, a cutoff of 410 eV and the PAW files C, H, N, O and Si_GW. The start is the lowest state of this charge in an earlier search of many sites, shapes and spins, in r²SCAN and HSE06. Its relaxation is in the meta-GGA r²SCAN, as a closed shell. That state's bonds, charges and core levels are used to choose at most three atoms, within 5.5 Å of the defect. On that structure, r²SCAN, the screened hybrid HSE06 and the GGA PBEsol give each one's binding energy as the difference of two total energies (ΔSCF), without and with a whole core hole. Its electron leaves the cell, the valence electrons relax, and the atoms and the other core electrons are held. The hole has no spin, and there is no spin–orbit coupling. Such an energy holds a constant of the PAW file, so only its shift is given, from a reference in the same supercell. Our own code aligns each cell with the perfect one by its far atoms' core levels, and takes out the potential of a charged defect's images, as Kumagai and Oba's point charges (Phys. Rev. B 89, 195205) in the crystal's calculated static permittivity. Bader charges are from critic2, with the smooth valence density summed in the whole density's basins, so they can differ from all-electron ones. The warm-ups start from neutral atoms' density, which in a charged cell draws a harmless warning from VASP's mixer (BRMIX).", "definitions": "A positive shift is to a higher binding energy. It's that between two peaks of one sample, with one Fermi level, in the limit of few defects. A defect that moves the Fermi level also moves all the peaks together, which isn't counted. A charged defect's own potential is counted, with no screening by free carriers or by a nearby defect of the other sign. The initial-state part is from the Kohn–Sham core level in the ground state, and the screening part is the rest, which is negative where the electrons screen the hole better than at the reference. The final state is the one that an SCF with a closed shell reached, and there are no satellites, widths or intensities. Few atoms lie beside a dilute defect, so a shift doesn't show that its peak could be seen. A small v is a vacancy.", "lab_check": "This method missed its lab check, whose mark was a mean miss of 25%. On 36 shifts of a host's atom with one or two known bonds changed, r²SCAN's mean miss was 0.63 eV, or 56% of the measured shifts' mean size (59% in HSE06 and 52% in PBEsol). Of the 34 that were measured at 0.3 eV or more, it gave 33 the right sign and 1 almost no shift, but it gave the smaller shift of Si–H in silicon the wrong sign. All are lines of O, C, Si, Ge or As, so no metal's line was checked, and none was measured at a lone defect in a bulk crystal. They are of the same bond at a surface, at an interface or in a film, where its strain, screening and charge differ. Our shift was too large in 13 of the 14 where our defect was charged (mostly O–H), and too small in 15 of the 22 where it was neutral. On 6 shifts between two forms of a guest, mostly in heavily doped or implanted samples, r²SCAN's mean miss was 2.55 eV (89%), with every sign right. Most of that miss is from two shifts in SiO₂ between forms of opposite charge, which it made about 2.5 times too large.", "known_error": "In our tests in r²SCAN, a cell about twice as large moved 35 shifts at 16 charged defects by a mean 0.02 eV (1.5% of their mean size) and at most 0.08, and 12 shifts at 6 neutral ones by a mean 0.04 eV (6%) and at most 0.15, at a deep defect in silicon. A cutoff of 600 eV with harder PAW files for the light elements moved 20 shifts by a mean 0.01 eV (0.7%). Like atoms' core levels in the perfect cells differ by up to 0.04 eV, and mostly by under 0.01, so a shift of under 0.1 eV means little. Searching 61 defects again, with three times the random moves, found a lower state at 7 of their 183 stable charges (4%).", "notes": ["H has no core level.", "In our tests on a few gas molecules, the frozen core of this PAW file for Si made Si 2p shifts about 10% larger than all-electron ΔSCF's in PySCF with bonds to F or Cl, and about 20% with bonds to O."], "lines": [{"line": "C 1s", "atom": "C2", "which": "the defect's own C", "neighbours_in_r²SCAN": "1 H at 1.11 Å and 3 Si at 1.82 to 1.83 Å", "Bader_charge_in_r²SCAN_e": -2.17, "against": "the line of C_N(-1) in the same crystal", "shift_eV": {"r²SCAN": 2.88, "HSE06": 2.9, "PBEsol": 2.71}, "agreement_between_methods": "The three methods agree on the sign. They span 0.19 eV, or 7% of their mean size.", "parts_in_r²SCAN_eV": {"initial_state": 2.53, "screening": 0.35}, "alignment_and_images_included_in_r²SCAN_eV": 0.56, "reference_sites_in_r²SCAN": [{"neighbours": "3 Si at 1.73 to 1.74 Å", "Bader_charge_e": -2.76}]}, {"line": "Si 2p", "atom": "Si3", "which": "the Si whose bonds the defect changes most, or one of several such, which is on or near a site of its own, 1.8 Å from the nearest part of the defect", "neighbours_in_r²SCAN": "1 O at 1.63 Å, 2 N at 1.72 to 1.73 Å and 1 C at 1.82 Å", "Bader_charge_in_r²SCAN_e": 3.06, "against": "the line of Si in the perfect crystal", "shift_eV": {"r²SCAN": -0.4, "HSE06": -0.39, "PBEsol": -0.37}, "agreement_between_methods": "The three methods agree on the sign. They span 0.03 eV, or 8% of their mean size.", "parts_in_r²SCAN_eV": {"initial_state": -0.3, "screening": -0.1}, "alignment_and_images_included_in_r²SCAN_eV": 0.02, "reference_sites_in_r²SCAN": [{"neighbours": "1 O at 1.63 Å and 3 N at 1.72 to 1.73 Å", "Bader_charge_e": 3.13}]}, {"line": "N 1s", "atom": "N9", "which": "of the N at and around the defect, the one with the largest initial-state shift, which is on or near a site of its own, 2.7 Å from the nearest part of the defect", "neighbours_in_r²SCAN": "3 Si at 1.73 to 1.74 Å", "Bader_charge_in_r²SCAN_e": -2.31, "against": "the line of N in the perfect crystal", "shift_eV": {"r²SCAN": 0.14, "HSE06": 0.15, "PBEsol": 0.15}, "agreement_between_methods": "The three methods agree on the sign. They span 0.01 eV, or 7% of their mean size.", "parts_in_r²SCAN_eV": {"initial_state": 0.2, "screening": -0.06}, "alignment_and_images_included_in_r²SCAN_eV": 0.02, "reference_sites_in_r²SCAN": [{"neighbours": "3 Si at 1.72 to 1.73 Å", "Bader_charge_e": -2.31}]}], "structure_in_r²SCAN": {"shape": "One H lies between the sites, with 1 C at 1.11 Å, 3 Si at 2.28 to 2.32 Å and 3 O at 2.58 to 2.71 Å. One C lies on a 3-fold site of N, with 1 H at 1.11 Å and 3 Si at 1.82 to 1.83 Å. Those two atoms are 1.11 Å apart.", "largest_force_eV_per_Å": 0.03, "triplet_above_the_closed_shell_at_this_structure_and_k_point_eV": 6.09, "nearest_and_most_shifted_atoms": {"columns": "atom, x, y and z (Å from the defect's middle), Bader charge (e), and initial-state shift (eV; C 1s, N 1s, O 1s and Si 2p) from its own site in the perfect crystal, or for one of the defect's own atoms from its reference", "rows": ["H1 0.469 -0.246 -0.158 +0.07 –", "C2 -0.469 0.246 0.158 -2.17 +2.53", "Si3 -0.305 0.184 1.965 +3.06 -0.30", "Si4 -1.662 -0.934 -0.557 +3.06 -0.29", "Si5 -0.289 1.912 -0.569 +3.07 -0.30", "O6 1.264 -0.125 2.296 -1.64 -0.02", "O7 1.213 -0.117 -2.706 -1.64 +0.05", "O8 1.272 2.331 -0.359 -1.64 -0.05", "N9 3.119 0.350 0.231 -2.31 +0.20", "N10 -0.703 1.735 -2.238 -2.31 -0.11", "N11 -1.323 -2.453 0.209 -2.31 -0.05", "N12 -1.301 -1.056 -2.239 -2.31 -0.04", "O13 -3.213 -0.544 -0.267 -1.64 +0.13", "N14 -0.732 1.701 2.673 -2.31 -0.01", "N15 -1.267 -1.059 2.672 -2.31 -0.03", "N16 -1.274 3.087 0.221 -2.31 +0.08", "Si17 4.073 -0.889 -0.523 +3.12 +0.09", "Si18 -1.644 2.961 -2.975 +3.13 -0.08"]}, "references": {"C_N(-1)": "One C lies on a 3-fold site of N, with 3 Si at 1.73 to 1.74 Å."}, "primitive_cell_Å": ["0.0000 0.0000 4.8559", "4.4423 2.7505 0.0000", "-4.4423 2.7505 0.0000"], "supercell_matrix": [[-2, 2, 1], [-2, -2, -1], [0, -2, 1]], "nearest_image_Å": 13.5}, "run_times": ["r²SCAN relaxation in VASP, with core levels and a triplet's single point, 2 runs (160 to 161 atoms): 645 to 808 s each on 16 vCPUs (AMD EPYC).", "r²SCAN relaxation of the perfect cell in VASP, with core levels (160 atoms): 292 s on 16 vCPUs (AMD EPYC).", "r²SCAN single point in VASP, and its Bader charges in critic2, 3 runs (160 to 161 atoms): 260 to 393 s each on 16 vCPUs (AMD EPYC).", "r²SCAN single points without a core hole and with each, in VASP, from a semilocal warm-up, 4 runs (160 to 161 atoms): 541 to 862 s each on 16 vCPUs (AMD EPYC, Intel Xeon).", "HSE06 single point without a core hole, in VASP, from a semilocal warm-up, 3 runs (160 to 161 atoms): 681 to 1,119 s each on 16 vCPUs (AMD EPYC).", "HSE06 single point with a core hole, in VASP, from a semilocal warm-up, 6 runs (160 to 161 atoms): 723 to 1,442 s each on 16 vCPUs (AMD EPYC).", "PBEsol single points without a core hole and with each, in VASP, from a semilocal warm-up, 4 runs (160 to 161 atoms): 149 to 374 s each on 16 vCPUs (AMD EPYC).", "PBEsol single point without a core hole, in VASP, from a semilocal warm-up (160 atoms): 70 s on 16 vCPUs (AMD EPYC)."]}